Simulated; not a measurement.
{"formula": "MnF2", "space_group": "Pbcn", "property": "effective masses", "method": {"name": "r²SCAN+U without spin–orbit coupling or phonons, as the bare bands' conductivity masses, averaged over each edge's carriers at 300 K", "program": "The DFT code and BoltzTraP2 26.3.1"}, "notes": ["A carrier's mass is the harmonic mean over directions.", "The distance to the next band is the least at one k-point, among the states within 0.1 eV of the edge.", "The moments are held in their order, which a real crystal may have lost at 300 K. Another order, even of nearly the same energy, can halve or double a heavy mass.", "These masses can depend strongly on the U, and with the same U two codes differed by a quarter in one of our tests. Real carriers in such a crystal may hop as small polarons, which are left out.", "Coordinates of k are in the reciprocal axes of the conventional cell.", "The remaining notes are on the crystal's structure and ground state.", "In our tests on five chlorides and bromides, the gap in r²SCAN with a U was up to 1.5 eV too narrow. We have tested no fluoride, whose gap may be several eV too narrow.", "r²SCAN+U can choose the wrong magnetic order, or give one to a crystal that really has none."], "caution": "Some of these results are doubtful; see the notes after them.", "values": {"electron_mass_mₑ": 0.52, "electron_masses_by_direction_mₑ": {"along c": 0.52, "along b": 0.52, "along a": 0.53}, "electron_density_of_states_mass_mₑ": 0.52, "effective_density_of_conduction_states_at_300_K_per_cm3": 9.4e+18, "conduction_bottom_at": "Γ", "distance_to_the_next_conduction_band_of_its_spin_eV": 1.83, "hole_mass_mₑ": 9.7, "hole_masses_by_direction_mₑ": {"along c": 6.1, "along a": 13, "along b": 15}, "hole_density_of_states_mass_mₑ": 15, "effective_density_of_valence_states_at_300_K_per_cm3": 1.5e+21, "valence_top_at": "near k = (0.01, 0.02, 0.34)", "distance_to_the_next_valence_band_of_its_spin_eV": 0.0}, "structure": {"cell": {"a": 4.956, "b": 5.817, "c": 5.365}, "sites": [["Mn", "4c", 0, 0.1708, 0.25], ["F", "8d", 0.2285, 0.1059, 0.5789]], "relaxed_in": "r²SCAN+U (U = 1.7 eV on Mn)", "starting_structure": "a calculated one from the Materials Project"}, "ground_state": {"method": "r²SCAN+U", "program": "dft", "energy_above_hull_meV_per_atom": 0, "magnetic_order": "antiferromagnetic"}, "notes_on_the_results": {"notes": ["The remaining notes are on the crystal's structure and ground state.", "The crystal's relaxation began in space group P-42m with 12 atoms in the primitive cell, and didn't keep that symmetry.", "In rougher runs, whose k-points may differ, another magnetic order has nearly the lowest one's energy, and a gap in r²SCAN+U that is about 0.4 eV wider.", "Against the structure on which the magnetic orders were first compared, the lowest one's relaxation strains the crystal by up to 4.2% and shifts atoms by up to 0.80 Å."], "on_the_method": {"known_error": "We have no test on magnets or on bands as narrow as its holes', whose masses depend strongly on the functional and the U, and whose real carriers often hop as small polarons."}}, "run_times": {"this_property": ["r²SCAN+U single point with band energies, 6 runs (12 atoms, 240 k-points, spin-polarised): from 11 s (bands at 1 k-point) to 20 s (bands at 286 k-points) on 16 vCPUs (AMD EPYC), summing to 92 s.", "BoltzTraP2, band interpolation and Boltzmann transport (12 atoms, 10 bands, 613 irreducible k-points): 11 s on 4 vCPUs (Intel Xeon).", "Together these used 25 vCPU-minutes."]}}